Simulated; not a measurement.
{"formula": "ZnBeS2", "space_group": "R3m", "property": "electronic permittivity and Born charges", "method": {"name": "HSE06 perturbation theory, with the ions held, on the structure from r²SCAN", "program": "dft", "known_error": "In our tests of HSE06 on 19 crystals without moments, the electronic permittivity was typically 2% from the measured one, and at worst 35% too low."}, "notes": ["The indices and the reflectance, at normal incidence, hold well below the gap and above the vibrations, and the polarisability is by Clausius and Mossotti's relation. A single permittivity is a mean over directions, and the single index and the reflectance follow from the mean electronic permittivity. The principal indices are listed lowest first, and the birefringence is their spread.", "Tensors have x along a and y in the plane of a and b, and a Born tensor is that of the atom at its site's listed position, with a row for each direction of the field. An element's sites are numbered in the structure's order.", "The structure's stability wasn't tested in HSE06.", "The remaining notes are on the crystal's structure and ground state.", "The gap in r²SCAN is typically 20 to 30% too narrow, by our tests."], "values": {"electronic_permittivity": 5.03, "refractive_index": 2.24, "principal_refractive_indices": [2.236, 2.236, 2.258], "birefringence": 0.021, "reflectance_below_the_gap": 0.147, "electronic_polarisability_Å3_per_formula_unit": 9.3, "electronic_permittivity_tensor": [[5.0, 0, 0], [0, 5.0, 0], [0, 0, 5.1]], "born_charges_e": [{"site": "Zn", "mean": 1.9, "tensor": [[1.87, 0, 0], [0, 1.87, 0], [0, 0, 1.96]]}, {"site": "Be", "mean": 1.8, "tensor": [[1.81, 0, 0], [0, 1.81, 0], [0, 0, 1.78]]}, {"site": "S1", "mean": -1.82, "tensor": [[-1.9, 0, 0], [0, -1.9, 0], [0, 0, -1.67]]}, {"site": "S2", "mean": -1.87, "tensor": [[-1.77, 0, 0], [0, -1.77, 0], [0, 0, -2.07]]}]}, "structure": {"cell": {"a": 3.629, "c": 17.867}, "sites": [["Zn", "3a", 0, 0, 0], ["Be", "3a", 0, 0, 0.4994], ["S", "3a", 0, 0, 0.1297], ["S", "3a", 0, 0, 0.6162]], "relaxed_in": "r²SCAN", "starting_structure": "a calculated one from the Materials Project"}, "ground_state": {"method": "r²SCAN", "program": "dft", "energy_above_hull_meV_per_atom": 51, "magnetic_order": "none"}, "run_times": {"this_property": ["HSE06 single point (4 atoms, 32 k-points): 5 s on 16 vCPUs (Intel Xeon).", "HSE06 DFPT permittivity and Born charges with their ground state (4 atoms, 32 k-points, 256-point k-mesh for the field's response in a reduced basis, 864-point k-mesh for the sum of the electric susceptibility, 48-point k-mesh for the exact exchange in that response): 4.7 min on 16 vCPUs (Intel Xeon).", "Together these used 77 vCPU-minutes."]}}